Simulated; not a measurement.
{"formula": "Sc3CoGa", "space_group": "Fmmm", "property": "altermagnetism and spin splitting", "method": {"name": "r²SCAN", "program": "dft", "known_error": "Its classing of a given order agreed with a second analysis for all 137 antiferromagnets in our tests, so it is as sure as the calculated order and structure."}, "notes": ["The remaining notes are on the crystal's structure and ground state.", "r²SCAN puts the magnetic metals Cr, Fe and Co too low in energy beside many of their compounds, so one that has been made can seem unstable, most of all where that element is among its competing phases.", "r²SCAN can give a metal moments that are too large, or that the real one lacks, and can choose the wrong order."], "structure": {"cell": {"a": 5.976, "b": 8.54, "c": 14.766}, "sites": [["Sc", "8i", 0, 0, 0.1985], ["Sc", "16m", 0, 0.1902, 0.3941], ["Co", "8f", 0.25, 0.25, 0.25], ["Ga", "8g", 0.1994, 0, 0]], "relaxed_in": "r²SCAN", "starting_structure": "a calculated one from the Alexandria database"}, "values": {"is_altermagnet": false, "largest_spin_moment_within_a_sphere_μB": 0.93}, "ground_state": {"method": "r²SCAN", "program": "dft", "energy_above_hull_meV_per_atom": 127, "magnetic_order": "antiferromagnetic"}, "notes_on_the_results": {"notes": ["In the calculated order, spins are parallel out to 2.99 Å, and opposed in all of the Co–Co pairs at 4.27 Å and in all at 5.21 Å. The real crystal's pattern can be another.", "It isn't an altermagnet, since a translation takes one spin's atoms to the other's, which makes the two spins' bands the same at every k-point. None of the orders that were searched is one.", "The remaining notes are on the crystal's structure and ground state.", "The crystal's relaxation began in space group C2/m with 10 atoms in the primitive cell, and ended within 0.03 Å of the higher symmetry of space group Fmmm."]}}